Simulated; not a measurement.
{"formula": "Cu2InAlSe4", "space_group": "I-4", "property": "point defect", "of": {"defect": "Ni on Cu's site", "site": ["Cu", "2a", 0, 0, 0]}, "method": {"name": "r²SCAN supercell at one k-point, searched from several starting structures in PBEsol, corrected for its size, and set against HSE06's band edges", "program": "VASP 6.6.1, with our DFT code for the band edges and the permittivity, and pydefect 0.10.1 for the correction", "known_error": "Twenty-nine levels of Ti to Cu, nearly all in tetrahedral semiconductors, were 0.2 eV from measured ones on average, but both in gaps of over 3.5 eV were 0.8 too high; formation energies were 0.5 eV off for Schottky and Frenkel pairs, nearly all in halides, and a like calculation of neutral oxygen vacancies was 0.8 eV off."}, "notes": ["Where Ni has a partly filled d or f shell, its levels are less sure, since r²SCAN misplaces such a shell.", "Only the nearest neighbours are listed, so longer bonds may be left out.", "The remaining notes are on the crystal's structure and ground state.", "r²SCAN puts Cu's and Ag's filled d levels too high, so such a compound's gap is typically 0.6 to 1.1 eV too narrow, and can close."], "caution": "Some of these results are doubtful; see the notes after them.", "values": {"host_band_gap_eV": 1.47, "stable_charges": [1, 0], "transition_levels": [{"charges": "+1/0", "above_valence_band_eV": 0.79, "below_conduction_band_eV": 0.68}], "formation_energy_with_fermi_level_at_valence_band_top_eV": {"+1": -0.27, "0": 0.52, "-1": 2.29}, "formation_energy_with_fermi_level_in_mid_gap_eV": 0.46, "growth_for_these_energies": {"favours_the_defect": "most", "chemical_potentials_from_elements_at_0_K_eV": {"Ni": -0.13, "Cu": -0.18}, "in_equilibrium_with": ["solid CuAlSe₂ from the Materials Project", "solid CuInSe₂ from the Materials Project", "solid NiSe from the Materials Project", "solid InAlSe₃ from the Materials Project", "solid Ni₅AlSe₂ (structure by analogy)"]}, "unpaired_electrons": {"+1": 2, "0": 1}, "capture_of_a_carrier": {"charge_before": 0, "captures": "hole", "zero_phonon_line_eV": 0.79, "relaxation_energy_eV": 0.1, "mean_phonon_energy_meV": null, "huang_rhys_factor": null, "classical_barrier_to_nonradiative_capture_eV": null, "emission_peak_if_radiative_eV": 0.69, "emission_width_at_300_K_eV": 0.17}}, "structure": {"cell": {"a": 5.697, "c": 11.364}, "sites": [["Cu", "2a", 0, 0, 0], ["Cu", "2c", 0, 0.5, 0.25], ["In", "2b", 0, 0, 0.5], ["Al", "2d", 0, 0.5, 0.75], ["Se", "8g", 0.2337, 0.2368, 0.8681]], "relaxed_in": "r²SCAN", "starting_structure": "a calculated one from the Materials Project"}, "ground_state": {"method": "r²SCAN", "program": "our DFT code", "energy_above_hull_meV_per_atom": 4, "magnetic_order": "none"}, "notes_on_the_results": {"notes": ["Charges from +3 to −1 were calculated, in a supercell of 48 atoms whose images lie 10.7 Å apart. There, at one mean-value k-point, away from Γ, VASP relaxed 23 defect structures with PBEsol, and then, with r²SCAN, the best at each charge that the defect held. A relaxation stops, often at its first step in the second functional, once it is predicted to gain under 4 meV more in the first or 8 meV in the second, and that gain is counted. One that runs out of steps may have up to 50 meV left. The size correction (after Kumagai and Oba) uses a static permittivity of 10.8 to 11.3 by axis. Of two sites it is on the one that is lowest at a charge of +1, by 0.02 eV in PBEsol. Its other charges were started only there, and on another site its levels may differ.", "Aligned by the mean electrostatic potential, HSE06's valence-band top lies 0.64 eV below r²SCAN's, and its conduction-band bottom 0.13 eV above r²SCAN's, whose gap is 0.70 eV with the supercell's settings. Unless it is said below, a deep level stays put while those edges move, so its depth changes by that edge's shift.", "No negative state was found to be stable in the gap (though the crossing (0/−1) lies only 0.30 eV inside the conduction band).", "At a charge of +1, with two unpaired electrons and 70% of the atoms' spin on one Ni, it has 4 Se at 2.41 Å, where Cu had 4 Se at 2.42 Å. At a charge of 0, with one unpaired electron and 89% of the atoms' spin on one Ni, it has 4 Se at 2.39 Å, where Cu had 4 Se at 2.42 Å.", "These energies put the crystal 4 meV per atom above its competing phases of other formulas, which is within the functional's error, so it is taken as level with them, which narrows the chemical potentials' range or fixes them.", "At a charge of 0 the defect can capture a hole from the valence-band top, which frees 0.79 eV. The atoms then move, by 2.0 amu^½ Å in mass-weighted distance, and give 0.10 eV to phonons, so the emission peaks at 0.69 eV. Of that relaxation, 0.05 eV is the correction for the cell's size, mostly for the ions' polarisation beyond it. The motion and its forces are only those within the cell. They relax too little within the cell for the phonons' energy to be told from noise, but by a classical estimate the band is 0.17 eV wide at half its height at 300 K. As it came, that energy is 21 meV, for a Huang–Rhys factor of 4.9, which is only for information. The two states' parabolas cross 1.1 eV up, which is the classical barrier to capture without light. Any error in HSE06's gap passes into these energies. This isn't the light of a transition within Ni's own d or f shells, which wasn't calculated. With so little relaxation the barrier can't be told from noise either. In our tests in GaN, this method's emission peaks were 0.15 to 0.9 eV too low.", "With the Fermi level at the valence-band top, the formation energy is 2.49 eV at a charge of +3. By these runs that charge is never stable, and in a larger cell the defect may not keep it.", "With the Fermi level less than 0.27 eV above the valence-band top its energy is below zero, so it would form until it had pushed the Fermi level back."]}, "run_times": {"this_property": ["Our DFT code, r²SCAN single point (8 atoms, 4×4×4 k-mesh): 9 s on 4 vCPUs (Intel Xeon Platinum 8488C).", "Our DFT code, HSE06 single point (8 atoms, 75 k-points): 30 s on 16 vCPUs (Intel Xeon).", "Our DFT code, r²SCAN single point with band energies (8 atoms, 5×5×5 k-mesh, bands at 4 k-points): 11 s on 4 vCPUs (Intel Xeon 6975P-C).", "Our DFT code, r²SCAN DFPT Γ-point phonons, permittivity and Born charges with their ground state (8 atoms, 200 k-points, further k-points of its own for the field's response): 2.2 min on 16 vCPUs (AMD EPYC).", "pydefect, finite-size charge corrections, 28 runs: 1 to 3 s each on 4 vCPUs, summing to 52 s.", "Its runs, timed or not, include those on the perfect crystal, and any on an element, but not those behind its hull of competing phases."]}}